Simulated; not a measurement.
{"formula": "Ba5Se4S", "space_group": "Immm", "property": "point defect", "of": {"defect": "interstitial H"}, "method": {"name": "DD-RSH-CAM supercell at one k-point, with the atoms held where r²SCAN+rVV10 left them after a search in PBEsol, and corrected for its size", "program": "VASP 6.6.1, with our DFT code for the band gap and the permittivities, and pydefect 0.10.1 for the correction", "known_error": "Hydrogen's levels were 0.13 eV from measured ones on average in eight semiconductors."}, "notes": ["Charges from +1 to −1 were calculated, in a supercell of 50 atoms whose images lie 11.4 Å apart. There, at one mean-value k-point, away from Γ, VASP relaxed eleven defect structures with PBEsol, and then, with r²SCAN+rVV10, the best at each charge that the defect held. A relaxation stops, often at its first step in the second functional, once it is predicted to gain under 4 meV more in the first or 8 meV in the second, and that gain is counted. One that runs out of steps may have up to 50 meV left. The size correction (after Kumagai and Oba) uses a static permittivity of 12.1 to 12.5 by axis.", "VASP then ran DD-RSH-CAM on four of the defect's structures and on the perfect cell, with the atoms held. Those are the states that were stable in r²SCAN or might become so, and the hybrid hasn't tested any other charge. The valence-band top is the perfect cell's highest level, moved by r²SCAN's step from its k-point to the true top, and the gap of 3.5 eV is DD-RSH-CAM's by our DFT code. DD-RSH-CAM's share of exact exchange falls from 100% at short range to 21% at long range, which is the inverse of the crystal's electronic permittivity, and is half way between at 0.4 Å.", "Only its likeliest places were calculated, so a lower one may have been missed. Only the nearest neighbours are listed, so longer bonds may be left out.", "The remaining notes are on the crystal's structure and ground state.", "The gap in r²SCAN+rVV10 is typically 20 to 30% too narrow, by our tests."], "values": {"host_band_gap_eV": 3.49, "stable_charges": [1, -1], "transition_levels": [{"charges": "+1/-1", "above_valence_band_eV": 2.37, "below_conduction_band_eV": 1.12}]}, "structure": {"cell": {"a": 4.64, "b": 6.57, "c": 23.216}, "sites": [["Ba", "2a", 0, 0, 0], ["Ba", "4i", 0, 0, 0.2007], ["Ba", "4i", 0, 0, 0.4036], ["Se", "4j", 0.5, 0, 0.0996], ["Se", "4j", 0.5, 0, 0.3016], ["S", "2d", 0.5, 0, 0.5]], "relaxed_in": "r²SCAN+rVV10", "starting_structure": "a calculated one from the Alexandria database"}, "ground_state": {"method": "r²SCAN+rVV10", "program": "our DFT code", "energy_above_hull_meV_per_atom": 4, "magnetic_order": "none"}, "notes_on_the_results": {"notes": ["As the Fermi level rises through the gap, the defect's charge goes from +1 to −1. (+1/−1) lies 2.37 eV above the valence-band top and 1.12 eV below the conduction-band bottom. It takes more than one electron at once (negative U), and there the charge 0 lies 0.81 eV higher.", "Counting from the valence-band top, the study from r²SCAN+rVV10's energies, in HSE06's gap of 2.8 eV, has (+1/−1) at 1.79 eV. That puts (+1/−1) 1.05 eV below HSE06's conduction-band bottom.", "At a charge of +1, it has 1 S at 1.36 Å. At a charge of −1, it has 4 Ba at 2.59 to 2.62 Å, 2 Se at 3.05 Å and 2 S at 3.06 Å."]}, "run_times": {"this_property": ["Our DFT code, r²SCAN DFPT permittivity and Born charges with their ground state (10 atoms, 40 k-points, further k-points of its own for the field's response): 21 s on 16 vCPUs (AMD EPYC).", "Our DFT code, RPA@r²SCAN dielectric matrix at one q-point with its ground state (10 atoms, 4 k-points, 1,476 empty bands, 150 eV screening cutoff): 65 s on 16 vCPUs (Intel Xeon).", "Our DFT code, DD-RSH-CAM single point (10 atoms, 25 k-points): 52 s on 16 vCPUs (Intel Xeon).", "Our DFT code, DD-RSH-CAM's screened stand-in single point with band energies (10 atoms, 25 k-points, bands at 4 k-points): 2.1 min on 16 vCPUs (Intel Xeon).", "Our DFT code, r²SCAN single point, 2 runs (10 atoms): 9 s (25 k-points) and 16 s (120 k-points) on 4 vCPUs (AMD EPYC).", "Our DFT code, r²SCAN single point with band energies, 2 runs (10 atoms, 25 k-points): 10 s (bands at 13 k-points) and 20 s (bands at 59 k-points) on 4 vCPUs (AMD EPYC).", "Our DFT code, HSE06 single point with band energies (10 atoms, 25 k-points, bands at 4 k-points): 1.9 min on 16 vCPUs (Intel Xeon).", "Our DFT code, r²SCAN single point with band energies (10 atoms, 64 k-points, bands at 4 k-points): 31 s on 4 vCPUs (Intel Xeon).", "Our DFT code, r²SCAN DFPT Γ-point phonons, permittivity and Born charges with their ground state (10 atoms, 40 k-points, further k-points of its own for the field's response): 61 s on 16 vCPUs (Intel Xeon).", "pydefect, finite-size charge corrections, 18 runs: 2 to 3 s each on 4 vCPUs, summing to 45 s.", "Its runs, timed or not, include those on the perfect crystal, and the semilocal search for the defect's structures."]}}